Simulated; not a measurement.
{"formula": "TaS3", "space_group": "C2/m", "property": "optical response and colour of a metal", "method": {"name": "r²SCAN+rVV10", "program": "dft", "known_error": "In our tests on 21 metals, its reflectance near 633 nm missed the measured one by 4 percentage points in the median, but by 19 to 28 in copper, TiN and AuAl₂, and in an earlier test by 38 in VN."}, "notes": ["The spectrum is that of independent particles, without local fields or spin–orbit coupling. The free electrons' damping isn't calculated, but taken as 0.1 eV. The transitions between bands are smeared by 0.1 eV, and their lifetimes, which would smooth peaks and dips, are left out.", "A reflectance is a flat surface's at normal incidence, and the colour is that of its mirror reflection in daylight. They and ε are means over polarisations. The film is free-standing and has that mean ε, and the sunlight is AM1.5G. The sphere is far smaller than the wavelength, and a value for a range is a mean over photon energy.", "The lowest plasmon is taken as the first energy at which ε₁ rises through zero with an ε₂ under 2, or under 5 if that zero is sharp. The strongest peak of energy loss can lie far higher."], "caution": "Some of these results are doubtful; see the notes after them.", "structure": {"cell": {"a": 20.053, "b": 3.348, "c": 15.174, "beta": 112.28}, "sites": [["Ta", "4i", 0.151, 0, 0.4506], ["Ta", "4i", 0.1511, 0, 0.9511], ["Ta", "4i", 0.3275, 0, 0.7882], ["S", "4i", 0.1033, 0, 0.269], ["S", "4i", 0.103, 0, 0.085], ["S", "4i", 0.2741, 0, 0.592], ["S", "4i", 0.269, 0, 0.26], ["S", "4i", 0.2738, 0, 0.9315], ["S", "4i", 0.3805, 0, 0.1831], ["S", "4i", 0.3794, 0, 0.4461], ["S", "4i", 0.4493, 0, 0.109], ["S", "4i", 0.45, 0, 0.589]], "relaxed_in": "r²SCAN+rVV10", "starting_structure": "a measured one from the Crystallography Open Database"}, "values": {"unscreened_plasma_energy_of_free_electrons_eV": 2.04, "least_unscreened_plasma_energy_over_polarisations_eV": 0.35, "polarisation_of_plasmon_and_onset": "in the direction in which the crystal conducts best", "lowest_plasmon_eV": 0.99, "interband_onset_eV": 0.6, "width_of_clear_window_above_plasmon_eV": 0.08, "reflectance_percent": {"450 nm": 34, "550 nm": 30, "633 nm": 28, "650 nm": 27}, "permittivity_at_633_nm": {"ε1": 10, "ε2": 2.4}, "interband_ε2": {"0.5 eV": 2.1, "0.75 eV": 2.2, "1 eV": 1.6, "1.25 eV": 2.8, "1.5 eV": 3.2, "2 eV": 2.4, "3 eV": 7.2, "5 eV": 11}, "colour_CIELAB": {"L*": 62, "a*": -1, "b*": -5, "C*": 5}, "sunlight_absorbed_by_an_opaque_piece_percent": 69, "daylight_through_a_10_nm_film_percent": 59, "width_of_hyperbolic_range_eV": 0.63, "absorption_of_a_small_sphere_in_water_um2_per_um3": {"400 to 700 nm": 4.7, "700 to 1350 nm": 4.0}, "mean_interband_ε2_from_800_to_2500_nm": 2.3}, "ground_state": {"method": "r²SCAN+rVV10", "program": "dft", "energy_above_hull_meV_per_atom": 0, "magnetic_order": "none"}, "notes_on_the_results": {"notes": ["The free electrons' plasma energy is 2.04 eV (3.4 along b, 0.8 at 26° from c and 0.4 at 48° from a). The plasmon is given for light polarised in the direction in which the crystal conducts best. With the transitions between bands, the lowest plasmon lies at 0.99 eV, where that polarisation's ε₁ rises through zero and ε₂, with the free electrons' part, is 1.8.", "Up to 8 eV, the mean ε₂ of the transitions between bands has local peaks of 3.2 at 1.5 eV and 12 at 5.1 eV. For light polarised in the direction in which the crystal conducts best, the ε₂ of the transitions between bands first reaches 1 at 0.60 eV. It stays under 1 from the plasmon up to 1.08 eV, which is a clear window of 0.08 eV, less than the transitions are smeared by.", "At 633 nm, by axis, ε is 6.5 + 2.4i along b, 12 + 2.5i at 15° from c and 12 + 2.2i at 37° from a. Depending on the polarisation, the reflectance runs from 21 to 31%, a contrast of 10 points.", "Between 0.5 and 5 eV, a small sphere of it in water absorbs with its most prominent peak at 0.91 eV, where its cross-section for each volume is 14 μm² per μm³ and ε is −3.0 + 2.3i for the polarisation that absorbs most. By 5 eV that cross-section has risen further, to 30. The sphere's plasmon needs ε₁ near −3.5 and a small ε₂.", "From 0.3 eV, the lowest energy that is looked at, to 0.93 eV the crystal is hyperbolic: ε₁ is negative for one polarisation and positive for another, and in both larger in size than ε₂. The loss matters least at 0.52 eV, where ε is −31 + 8.9i along b and 7.8 + 1.5i at 9° from a. Its upper end is set by the negative ε₁, where ε is −1.9 + 2.0i along b.", "Local fields would change ε most for light polarised perpendicular to its layers. Its free electrons move almost only along one direction. Such a metal often opens a gap by a Peierls distortion, which needs a larger cell or less symmetry than the relaxation allows."]}, "run_times": {"this_property": ["r²SCAN+rVV10 single point with independent-particle optics (24 atoms, 180 k-points, 165 empty bands): 82 min on 16 vCPUs (AMD EPYC)."]}}